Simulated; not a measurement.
{"formula": "Ti2Mo2Ni", "space_group": "I4/mmm", "property": "optical response and colour of a metal", "method": {"name": "r²SCAN", "program": "dft", "known_error": "In our tests on 21 metals, its reflectance near 633 nm missed the measured one by 4 percentage points in the median, but by 19 to 28 in copper, TiN and AuAl₂, and in an earlier test by 38 in VN."}, "notes": ["The spectrum is that of independent particles, without local fields or spin–orbit coupling. The free electrons' damping isn't calculated, but taken as 0.1 eV. The transitions between bands are smeared by 0.1 eV, and their lifetimes, which would smooth peaks and dips, are left out.", "A reflectance is a flat surface's at normal incidence, and the colour is that of its mirror reflection in daylight. They and ε are means over polarisations. The film is free-standing and has that mean ε, and the sunlight is AM1.5G. The sphere is far smaller than the wavelength, and a value for a range is a mean over photon energy.", "The lowest plasmon is taken as the first energy at which ε₁ rises through zero with an ε₂ under 2, or under 5 if that zero is sharp. The strongest peak of energy loss can lie far higher. Over 8 eV ε₁ often grazes zero, so the plasmon can be many eV wide, and another zero could have counted. Its energy hasn't been tested against measurement."], "values": {"unscreened_plasma_energy_of_free_electrons_eV": 4.34, "least_unscreened_plasma_energy_over_polarisations_eV": 3.28, "polarisation_of_plasmon_and_onset": "across c", "lowest_plasmon_eV": 12.46, "interband_onset_eV": null, "reflectance_percent": {"450 nm": 59, "550 nm": 59, "633 nm": 62, "650 nm": 62}, "permittivity_at_633_nm": {"ε1": 0.38, "ε2": 35}, "interband_ε2": {"0.5 eV": 83, "0.75 eV": 69, "1 eV": 49, "1.25 eV": 39, "1.5 eV": 34, "2 eV": 34, "3 eV": 22, "5 eV": 14}, "colour_CIELAB": {"L*": 82, "a*": 2, "b*": 1, "C*": 2}, "sunlight_absorbed_by_an_opaque_piece_percent": 37, "daylight_through_a_10_nm_film_percent": 14, "width_of_hyperbolic_range_eV": 0.0, "absorption_of_a_small_sphere_in_water_um2_per_um3": {"400 to 700 nm": 9.6, "700 to 1350 nm": 3.7}, "mean_interband_ε2_from_800_to_2500_nm": 53}, "structure": {"cell": {"a": 3.111, "c": 15.265}, "sites": [["Ti", "4e", 0, 0, 0.405], ["Mo", "4e", 0, 0, 0.2005], ["Ni", "2a", 0, 0, 0]], "relaxed_in": "r²SCAN", "starting_structure": "a guess, made by putting other elements into another crystal's structure, and relaxing or resizing it with learned potentials"}, "ground_state": {"method": "r²SCAN", "program": "dft", "energy_above_hull_meV_per_atom": 0, "magnetic_order": "none"}, "notes_on_the_results": {"notes": ["The free electrons' plasma energy is 4.34 eV (4.8 across c and 3.3 along c). The plasmon is given for light polarised across c, where the crystal conducts best. That polarisation's ε₁ first rises through zero at 1.15 eV, but with an ε₂ of 42 that is too damped to count as a plasmon. The lowest zero that is sharp, or has little loss, is the plasmon at 12.46 eV.", "Up to 8 eV, the mean ε₂ of the transitions between bands has a local peak of 83 at 0.6 eV. For light polarised across c, the ε₂ of the transitions between bands is already over 1 at 0.3 eV, the lowest energy that is looked at, so no onset is given. A clear window, in which it stays under 1 just above the plasmon, is looked for only where the plasmon lies under 5 eV.", "At 633 nm, by axis, ε is −0.13 + 36i across c and 1.4 + 35i along c.", "The absorption of a small sphere of it in water has no strong, clear peak between 0.5 and 5 eV, but rises to 30 μm² per μm³ by 5 eV. The sphere's plasmon needs ε₁ near −3.5 and a small ε₂.", "From 2.14 eV to 2.70 eV, ε₁ is negative for one polarisation and positive for another, and that is the widest of several such stretches. But to count as hyperbolic it has to be larger in size than ε₂ in both, and no such range is 0.05 eV wide. Within that stretch it comes nearest at 2.57 eV, where ε is −2.6 + 28i across c and 2.5 + 28i along c."]}, "run_times": {"this_property": ["r²SCAN single point with independent-particle optics (5 atoms, 800 k-points, 49 empty bands, k·p interpolation between the k-points): 12 min on 4 vCPUs (AMD EPYC)."]}}